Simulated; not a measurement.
{"formula": "GdBiO2I2", "space_group": "P4mm", "property": "Bader charges", "method": {"name": "r²SCAN+rVV10, with Bader's analysis of the density", "program": "our DFT code", "known_error": "In our tests on over 100 crystals, our DFT code's and VASP's mean charges of an element differed by 0.01 e in the median, and by about 0.3 e at most, in perchlorates, where our DFT code's match a calculation with all the electrons."}, "notes": ["Sites are numbered by element in the order of the structure's list, and are given only where an element's atoms differ by 0.05 e or more.", "A Bader charge is not an oxidation state: in a salt it's usually smaller, and in an alloy it also counts how the atoms share the space.", "Our own script averages the atoms' charges, and gives any maximum of the density on a bond between two like atoms of a non-metal or metalloid to those atoms.", "The values leave out spin–orbit coupling.", "The remaining notes are on the crystal's structure and ground state.", "Without spin–orbit coupling, a wide gap in r²SCAN+rVV10 of an oxide of Bi is typically within about 10% of the measured edge of absorption.", "With spin–orbit coupling a gap in r²SCAN+rVV10 is usually too narrow, so it needn't be nearer the real one than the gap without.", "r²SCAN+rVV10 can choose the wrong magnetic order, or give one to a crystal that really has none."], "values": {"mean_charges_e": {"Gd": 2.08, "Bi": 1.79, "O": -1.31, "I": -0.62}, "charges_of_unlike_sites_e": {"I1": -0.55, "I2": -0.69}, "mean_basin_volumes_Å3": {"Gd": 15.9, "Bi": 19.3, "O": 12.6, "I": 42.6}}, "structure": {"cell": {"a": 3.977, "c": 9.212}, "sites": [["Gd", "1a", 0, 0, 0], ["Bi", "1b", 0.5, 0.5, 0.2542], ["O", "2c", 0.5, 0, 0.1226], ["I", "1a", 0, 0, 0.4579], ["I", "1b", 0.5, 0.5, 0.8003]], "relaxed_in": "r²SCAN+rVV10", "starting_structure": "a calculated one from the Open Quantum Materials Database"}, "ground_state": {"method": "r²SCAN+rVV10", "program": "our DFT code", "energy_above_hull_meV_per_atom": 12, "magnetic_order": "antiferromagnetic"}, "run_times": {"this_property": ["Our DFT code, r²SCAN+rVV10 single point with Bader charges (12 atoms, 128 k-points, spin-polarised): 2.4 min on 4 vCPUs (Intel Xeon)."]}}